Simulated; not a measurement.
{"formula": "TlCuMnTe2", "space_group": "I-4m2", "property": "magnetic ground state among collinear orders", "method": {"name": "r²SCAN+rVV10", "program": "dft", "known_error": "On insulators without a U in our tests, it told rightly whether a magnet has a net moment or is an antiferromagnet in 124 of 135, missed measured ordered moments by 0.4 μB on average, and gave an order to 9 of 22 that really have none. Its competing phases and elements may have used any of our builds. Put on one zero, their energies agreed within 0.13 meV per atom in nine of ten, but about one magnetic run in fifty ended in another state."}, "notes": ["The moments are spins alone, and a site's is that within a sphere whose radius is about 0.4 of its atom's shortest bond.", "The values with spin–orbit coupling rest on a further run, with no atom moved and the spins started along c. All the others leave it out.", "The ground state's two gaps alone don't show whether spin–orbit coupling has inverted the bands.", "Without a U, the gap in r²SCAN+rVV10 of a compound with moments on an open d shell can be several times too narrow.", "With spin–orbit coupling a gap in r²SCAN+rVV10 is usually too narrow, unless the bands are inverted, so it needn't be nearer the real one than the gap without."], "caution": "Some of these results are doubtful; see the notes after them.", "structure": {"cell": {"a": 4.2, "c": 14.851}, "sites": [["Tl", "2a", 0, 0, 0], ["Cu", "2c", 0, 0.5, 0.25], ["Mn", "2d", 0, 0.5, 0.75], ["Te", "4e", 0, 0, 0.3624]], "relaxed_in": "r²SCAN+rVV10", "starting_structure": "a calculated one, made by putting other elements into a structure from the Materials Project or the Crystallography Open Database and relaxing it with the learned potential PET-OMat"}, "values": {"magnetic_order": "antiferromagnetic", "kind_of_order_is_decided_in_this_method": true, "net_moment_μB_per_formula_unit": 0.0, "site_moments_μB": {"Mn": [4.11, -4.11]}, "with_spin_orbit": {"sizes_of_spin_moments_μB": {"Mn": 4.11}}, "without_it_on_the_same_k_points": {"sizes_of_spin_moments_μB": {"Mn": 4.11}}, "list_of_orders": [{"order": "the ground state's order (spins opposed in all of the Mn–Mn pairs at 4.22 Å and half at 8.03 Å)", "energy_meV_per_magnetic_atom": -138}, {"order": "spins opposed in half of the Mn–Mn pairs at 4.22 Å and half at 8.03 Å", "energy_meV_per_magnetic_atom": -78}, {"order": "spins opposed in none of the Mn–Mn pairs at 4.22 Å and all at 8.03 Å", "energy_meV_per_magnetic_atom": -11.8}, {"order": "parallel spins", "energy_meV_per_magnetic_atom": 0}]}, "ground_state": {"method": "r²SCAN+rVV10", "program": "dft", "energy_above_hull_meV_per_atom": 0}, "notes_on_the_results": {"notes": ["By their coarse meshes of k-points, the list's energies can be several meV off.", "Spins are opposed in all of the Mn–Mn pairs at 4.20 Å and in none at 5.94 Å. The spins form alternating (110) layers, 3.0 Å apart.", "This is the lowest state found from four collinear starts. The list's distances and energies, per Mn, are from rougher runs with fewer k-points, on the structure relaxed from parallel spins. With the two compared states relaxed and with the full k-points, this state lies 145 meV per Mn below parallel spins."]}}